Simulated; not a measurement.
{"formula": "Cu3P", "space_group": "P6_3cm", "property": "electric field gradients and quadrupole couplings", "method": {"name": "r²SCAN", "program": "dft", "known_error": "In our tests on 74 crystals, 83 quadrupole couplings of various elements lay typically 10% from the measured ones, and within 25% four times in five, though small ones can be far off."}, "notes": ["The gradients are for atoms at rest. Vzz is the tensor's principal value of largest size. A coupling is the size of eQVzz/h, for the isotope's tabulated quadrupole moment Q (Stone, IAEA, INDC(NDS)-0833, 2021). A site's number counts its element's sites in the structure's order.", "The remaining notes are on the crystal's structure and ground state.", "A real form can lie above another if it is made at high pressure or temperature. DFT can also misrank two forms, as r²SCAN puts rutile above anatase, and hcp Co above bcc."], "caution": "Some of these results are doubtful; see the notes after them.", "structure": {"cell": {"a": 6.911, "c": 7.131}, "sites": [["Cu", "2a", 0, 0, 0], ["Cu", "4b", "1/3", "2/3", 0.138], ["Cu", "6c", 0.2725, 0, 0.25], ["Cu", "6c", 0.3827, 0, 0.9014], ["P", "6c", 0.3311, 0, 0.5763]], "relaxed_in": "r²SCAN", "starting_structure": "a calculated one from the Materials Project"}, "values": {"sites": {"Cu1": {"Vzz_1e21_V_per_m2": 2.72, "asymmetry": 0.0, "Vzz_axis": "along c", "isotope": "63Cu", "quadrupole_coupling_size_MHz": 14.5, "highest_NQR_line_MHz": 7.24}, "Cu2": {"Vzz_1e21_V_per_m2": 4.0, "asymmetry": 0.0, "Vzz_axis": "along c", "isotope": "63Cu", "quadrupole_coupling_size_MHz": 21.3, "highest_NQR_line_MHz": 10.6}, "Cu3": {"Vzz_1e21_V_per_m2": 1.68, "asymmetry": 0.14, "Vzz_axis": "at 90° to its shortest bond (to P)", "isotope": "63Cu", "quadrupole_coupling_size_MHz": 8.92, "highest_NQR_line_MHz": 4.47}, "Cu4": {"Vzz_1e21_V_per_m2": -1.99, "asymmetry": 0.3, "Vzz_axis": "towards a neighbouring P", "isotope": "63Cu", "quadrupole_coupling_size_MHz": 10.6, "highest_NQR_line_MHz": 5.38}, "P": {"Vzz_1e21_V_per_m2": 1.08, "asymmetry": 0.81}}}, "ground_state": {"method": "r²SCAN", "program": "dft", "energy_above_hull_meV_per_atom": 50, "magnetic_order": "none"}, "notes_on_the_results": {"notes": ["By Löwdin's projections, Cu1's d orbitals hold 9.77 electrons, and dxy + dx²−y² − (dxz + dyz)/2 − dz² is −0.05, with z along the axis of Vzz; Cu2's d orbitals hold 9.77 electrons, and dxy + dx²−y² − (dxz + dyz)/2 − dz² is −0.07, with z along the axis of Vzz; Cu4's d orbitals hold 9.79 electrons, and dxy + dx²−y² − (dxz + dyz)/2 − dz² is +0.06, with z along the axis of Vzz. These counts move charge from anions to cations, so they compare only between sites with like neighbours, and to about 0.03 electron. A positive imbalance makes Vzz more positive, but uneven p orbitals, which aren't counted, often outweigh it.", "At P, a coarser mesh of k-points may change the gradient by up to a quarter, or by 0.04 × 10²¹ V/m² where it is small.", "Where the asymmetry is near 1, Vzz's sign and axis say little.", "The remaining notes are on the crystal's structure and ground state.", "Another structure of this formula, one built by analogy with a form of Cu₃As, in space group I-43d, lies 39 meV per atom below the crystal."]}, "run_times": {"this_property": ["r²SCAN single point with electric field gradients, 2 runs (24 atoms): 26 s (7×7×7 k-mesh) and 47 s (9×9×9 k-mesh) on 16 vCPUs (AMD EPYC).", "r²SCAN single point (24 atoms, 7×7×7 k-mesh): 41 s on 16 vCPUs (AMD EPYC).", "Together these used 30 vCPU-minutes."]}}